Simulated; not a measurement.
{"subject": "Diffusion of one Ti adatom on Ru(0001) under 1.5% of biaxial tension", "series": ["Adatoms on Ru(0001) under 1.5% of biaxial tension, in which the adatom changes", "Ti adatoms on Ru(0001), under strain, in which the biaxial strain changes"], "substrate": "The cell has Ru₆₄ and one adatom, in 10.95 × 10.95 Å at 60°, and is 21.9 Å high. It was cut from the hcp crystal (a = 2.697 Å in r²SCAN+rVV10, and r²SCAN+rVV10's c/a of 1.577), with close-packed rows along x, and its lowest 32 atoms are held. The clean slab was relaxed in each semilocal method, also from one random shake, which found nothing lower by over 0.02 eV. No other reconstruction was tried, whatever the real face does.", "method": {"r²SCAN+rVV10": "Plane-wave PAW in the DFT code, with a cutoff of 450 eV (the middle of a smooth one), 3 × 3 k-points centred on Γ, Gaussian smearing of 0.15 eV extrapolated to zero, and a dipole correction. Sites and saddles were run without spin, unless a test of each found a lower magnetic state. Each site and saddle is converged to 0.03 eV/Å on DFT's own forces, and each saddle's DFT curvature along its path is negative or nearly zero, unless a doubt says otherwise. Forces had an SCF tolerance of 1e-6 eV an atom, which is looser than the default. Each energy had the default, and the program's search for lower electronic states.", "PBEsol": "Converged in the same way at its own lattice constant (-0.2%), with a cutoff of 420 eV. Its points began at r²SCAN+rVV10's, and it had no search of its own for other sites or paths.", "RPBE": "Converged in the same way at its own lattice constant (+1.4%), with a cutoff of 420 eV. Its points began at r²SCAN+rVV10's, and it had no search of its own for other sites or paths.", "search": "The learned potential PET-MAD-S v1.6.0 and then PET-OMAD-S v1.0.0, corrected to this case's 11 r²SCAN+rVV10 points, proposed the structures. From 6 unlike places it found 2 sites and traced 2 paths between sites, and 1 exchange with one surface atom, of which DFT followed the lowest if it came within about 0.6 eV of the hops. Every energy here is DFT's, but which sites a saddle joins, and the stability of each point in other directions, rest on that corrected potential. An exchange that DFT didn't follow can still end far below the adatom's lowest site.", "left_out": "The energies have no zero-point or thermal part, and no spin–orbit coupling. The cell is neutral, and the surface has no defects but those named."}, "known_errors": ["No measurement on a strained, capped, alloyed or partly covered metal was compared. Against 87 measured barriers on flat faces, mostly of metals, r²SCAN+rVV10's median error is 26% (0.08 eV), more often too high than too low, which misses our mark of 20%. Between cases that share an adatom or a substrate and differ by over 0.1 eV, it has the right order in 169 of 186 pairs, with a mean error of 47% of the mean difference. The measurements have errors too, and those of different laboratories sometimes differ severalfold. On the 67 that all three have, the median errors are 25% in r²SCAN+rVV10, 26% in PBEsol and 19% in RPBE.", "Against 26 measured adsorption energies of metal atoms, nearly all on metals, r²SCAN+rVV10's median error is 26% (0.53 eV; always guessing the measured median gives 15%), and it binds too strongly in 21. That misses our mark of 10%.", "A harder search from other starts, begun on another potential, was made for 24 random cases of this sort. It changed none of 31 barriers by over 0.03 eV, and 2 more had a value in only one of the searches. Rearranged structures are only met by chance, and it met one over 0.1 eV below the usual search's lowest in 1 of those cases. In one its lowest site was 1.6 eV (20%) higher.", "In 15 random cases on flat metals, two more layers with a finer k-mesh and more vacuum changed barriers by a mean of 0.01 eV (2% of their mean size) and at most 0.03 eV, and adsorption energies by a mean of 0.04 eV (1% or less of their mean size) and at most 0.14 eV. In 1 case the larger cell gave no barrier. In one more the two cells' lowest sites were unlike structures, 2.8 eV apart.", "In 11 random cases on flat metals, a wider cell changed barriers by a mean of 0.01 eV (3% of their mean size) and at most 0.07 eV, and adsorption energies by a mean of 0.04 eV (1% of their mean size) and at most 0.11 eV. In one more the two cells' lowest sites were unlike structures, 1.1 eV apart."], "meanings": "An adsorption energy is from the clean slab and the free atom, and is negative where the atom binds. A barrier for hopping is the highest saddle on the lowest route that was found from the adatom's lowest site to a copy of it, less that site's energy. A structure counts as rearranged, and not as a site, if an atom of the slab has left its place, or if the adatom lies over 2 Å below where it would touch the slab from above (by covalent radii).", "energies_eV": {"barrier for hopping, in the easiest direction": {"r²SCAN+rVV10": 0.39, "PBEsol": 0.38, "RPBE": 0.354}, "adsorption energy": {"r²SCAN+rVV10": -5.954, "PBEsol": -6.814, "RPBE": -5.671}}, "agreement_between_methods": ["The barrier for hopping spans 0.036 eV among these 3 methods, or 10% of their mean size.", "The adsorption energy spans 1.143 eV among these 3 methods, or 19% of their mean size.", "They agree on the sign of each energy that more than one of them gives."], "rates_per_second": {"about": "At 25, 100, 250 and 400 °C, for crossing one copy of that saddle from the site that its barrier counts from, by transition-state theory with no tunnelling or recrossing. Every method takes r²SCAN+rVV10's prefactors, which treat the adatom alone, on a held slab, as a quantum harmonic oscillator. The prefactors haven't been checked against measurements, and an error of 0.1 eV in a barrier changes a rate 49-fold at 25 °C and 5.6-fold at 400 °C.", "hopping, in the easiest direction": {"prefactor": "4.3e12, 4.2e12, 4.2e12, 4.2e12 (from vibrations of 3.4, 3.4 and 8.8 THz at the site, and 3.0 and 8.5 THz across the saddle)", "r²SCAN+rVV10": "1.1e6, 2.3e7, 7.4e8, 5.0e9", "PBEsol": "1.6e6, 3.1e7, 9.2e8, 6.0e9", "RPBE": "4.4e6, 7.0e7, 1.6e9, 9.4e9", "fastest_over_slowest": "4.1, 3.1, 2.2, 1.9"}}, "routes_in_r²SCAN+rVV10": {"barrier for hopping, in the easiest direction": "Routes of this height span the whole plane. On the corrected potential one of them has 2 moves, of 1.6 and 1.6 Å, and advances by (1.4, -2.4) Å."}, "sites_and_saddles_in_r²SCAN+rVV10": {"lowest site": {"place": "an hcp hollow (above an atom of the second layer)", "nearest_neighbours_A": "3 Ru at 2.37", "height_over_the_clean_slab's_outermost_atom_A": 1.73, "most_displaced_atom_of_the_slab": "Ru, by 0.11 Å", "adatom's_Bader_charge_e": 1.11, "adatom's_Hirshfeld_moment_muB": 0.0, "change_in_the_work_function_eV": -0.73, "atoms_around_the_adatom_A": "Ti 0.00 0.00 0.00; Ru 1.45 -0.84 -1.67; Ru 0.00 1.68 -1.67; Ru -1.45 -0.84 -1.67; Ru -2.74 1.58 -1.71; Ru 2.74 1.58 -1.71; Ru 0.00 -3.17 -1.71; Ru 0.00 0.00 -3.76"}, "saddle of the hop": {"energy_over_the_lowest_site_eV": 0.39, "place": "0.2 Å from an fcc hollow (above no atom of the second layer)", "nearest_neighbours_A": "1 Ru at 2.31, 1 Ru at 2.32, 1 Ru at 2.49", "height_over_the_clean_slab's_outermost_atom_A": 1.75, "most_displaced_atom_of_the_slab": "Ru, by 0.11 Å", "adatom's_Bader_charge_e": 1.11, "adatom's_Hirshfeld_moment_muB": 0.0, "change_in_the_work_function_eV": -0.73, "adatom's_rough_share_of_the_motion_along_the_path": 0.94, "atoms_around_the_adatom_A": "Ti 0.00 0.00 0.00; Ru 0.21 -1.56 -1.69; Ru -1.25 0.96 -1.69; Ru 1.59 0.92 -1.68; Ru -2.57 -1.48 -1.72; Ru 2.91 -1.47 -1.73; Ru 0.18 3.26 -1.73; Ru -1.19 -0.68 -3.79; Ru 1.54 -0.68 -3.79; Ru 0.18 1.68 -3.79"}}, "clean_surface": {"work_function_eV": {"r²SCAN+rVV10": 5.08, "PBEsol": 5.12, "RPBE": 4.78}, "top_layer's_d_band_centre_from_the_Fermi_level_eV": {"r²SCAN+rVV10": {"Ru": -1.52}}}, "free_atom": {"moment_muB": {"r²SCAN+rVV10": 4.0, "PBEsol": 4.0, "RPBE": 3.7}, "note": "Each is that method's lowest state, while the real atom has 2 unpaired electrons (by ASE's table)."}, "run_times": ["r²SCAN+rVV10 relaxation of a bulk metal in the DFT code (2 atoms): 12 s on 8 vCPUs (AMD EPYC).", "r²SCAN+rVV10 relaxation of a clean slab (64 atoms): 827 s on 16 vCPUs (AMD EPYC).", "search for sites and paths on the learned potential PET-MAD-S v1.6.0 (65 atoms): 273 s on 8 vCPUs (AMD EPYC).", "r²SCAN+rVV10 single points that steer the search in the DFT code, 3 runs (65 atoms): 348 to 893 s each on 16 vCPUs (Intel Xeon).", "search for sites and paths on the learned potential PET-OMAD-S v1.0.0, corrected to the DFT points so far, 3 runs (65 atoms): 91 to 186 s each on 8 vCPUs (AMD EPYC).", "r²SCAN+rVV10 points that settle a minimum, and its search for lower states, in the DFT code, 2 runs (65 atoms): 1,125 to 1,223 s each on 16 vCPUs (AMD EPYC, Intel Xeon).", "r²SCAN+rVV10 points that settle a saddle, and its search for lower states, in the DFT code (65 atoms): 4,485 s on 16 vCPUs (Intel Xeon).", "r²SCAN+rVV10 single point of a clean slab, with the search for lower states, in the DFT code (64 atoms): 818 s on 16 vCPUs (AMD EPYC).", "r²SCAN+rVV10 states of a free atom in the DFT code (1 atoms): 146 s on 8 vCPUs (AMD EPYC).", "r²SCAN+rVV10 single points for the adatom's vibrations in the DFT code, 2 runs (65 atoms): 296 to 574 s each on 16 vCPUs (Intel Xeon, Intel Xeon 6975P-C).", "PBEsol relaxation of a bulk metal in the DFT code (2 atoms): 8 s on 8 vCPUs (AMD EPYC).", "PBEsol relaxation of a clean slab, 2 runs (64 atoms): 13 to 172 s each on 16 vCPUs (AMD EPYC).", "PBEsol single point of a clean slab, with the search for lower states, in the DFT code (64 atoms): 170 s on 16 vCPUs (AMD EPYC).", "PBEsol states of a free atom in the DFT code (1 atoms): 24 s on 8 vCPUs (AMD EPYC).", "PBEsol points that settle a minimum, and its search for lower states, in the DFT code (65 atoms): 244 s on 16 vCPUs (AMD EPYC).", "PBEsol points that settle a saddle, and its search for lower states, in the DFT code (65 atoms): 283 s on 16 vCPUs (AMD EPYC).", "RPBE relaxation of a bulk metal in the DFT code (2 atoms): 8 s on 8 vCPUs (AMD EPYC).", "RPBE relaxation of a clean slab, 2 runs (64 atoms): 19 to 198 s each on 16 vCPUs (AMD EPYC).", "RPBE single point of a clean slab, with the search for lower states, in the DFT code (64 atoms): 254 s on 16 vCPUs (AMD EPYC).", "RPBE states of a free atom in the DFT code (1 atoms): 65 s on 8 vCPUs (AMD EPYC).", "RPBE points that settle a minimum, and its search for lower states, in the DFT code (65 atoms): 448 s on 16 vCPUs (Intel Xeon).", "RPBE points that settle a saddle, and its search for lower states, in the DFT code (65 atoms): 563 s on 16 vCPUs (Intel Xeon)."]}